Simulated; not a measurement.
{"formula": "Nb2NiRuSn2", "space_group": "I-42d", "property": "Seebeck coefficient against doping and temperature", "of": {"carriers": "electrons"}, "method": {"name": "Boltzmann equation at a constant relaxation time, on HSE06's bands with spin–orbit coupling, as our own script fitted them to its levels and r²SCAN's", "program": "The DFT code and BoltzTraP2 26.3.1", "known_error": "In our tests on 16 doped crystals with gaps under 1 eV in r²SCAN, it missed 66 measured coefficients by 20 μV/K in the median, and nine in ten by under 70."}, "notes": ["In an intermetallic compound of a transition metal, HSE06 can make the gap far too wide.", "The undoped values hang on the gap, and the coefficient above all on the assumption that electrons and holes have the same relaxation time. At 300 K they hold only for a perfect crystal, since a real one's defects can outnumber so few carriers.", "Each mass is that of one parabolic band with as many electrons and the same conductivity or Seebeck coefficient. Those are of the electrons alone, and count the undoped crystal's own among them.", "The values without an axis are for grains of all orientations side by side.", "While one sign of carrier conducts, the coefficient depends on how the relaxation time changes with energy, and not on its length. The second set of values has scattering in proportion to the density of states, which in doped crystals missed measurements by more, nearly always falling short, and sometimes had the wrong sign.", "The highest power factor is sought among the dopings of 10¹⁷ to 10²¹ per cm³ that give the coefficient the carriers' own sign, and leave the Fermi level within 0.5 eV of the gap.", "Doping only moves the Fermi level in the static crystal's bands, which is crude at 10²¹ per cm³. Phonon drag and polarons are left out, and whether the crystal can be so doped or so heated isn't calculated.", "The remaining notes are on the crystal's structure and ground state.", "In an intermetallic compound, boride, carbide or silicide of a transition metal, the gap in r²SCAN can be too wide as well as too narrow."], "structure": {"cell": {"a": 6.085, "c": 12.134}, "sites": [["Nb", "8d", 0.2532, 0.25, 0.125], ["Ni", "4a", 0, 0, 0], ["Ru", "4b", 0, 0, 0.5], ["Sn", "8d", 0.7626, 0.25, 0.125]], "relaxed_in": "r²SCAN", "starting_structure": "a calculated one from the Open Quantum Materials Database"}, "values": {"net_doping_per_cm3": [1e+18, 1e+19, 1e+20, 1e+21], "seebeck_coefficient_microvolt_per_K": {"300 K": [-491, -296, -126, -36], "600 K": [-526, -391, -204, -69], "900 K": [-150, -354, -256, -100]}, "seebeck_coefficient_with_scattering_by_density_of_states_microvolt_per_K": {"300 K": [-438, null, -85, -16], "600 K": [-445, -333, -150, -35], "900 K": [-162, -308, -196, -54]}, "seebeck_coefficient_by_axis_microvolt_per_K": {"a": {"300 K": [-492, -297, -126, -37], "600 K": [-531, -392, -206, -71], "900 K": [-167, -360, -257, -100]}, "c": {"300 K": [-485, -291, -123, -29], "600 K": [-504, -384, -198, -61], "900 K": [-80, -324, -247, -96]}}, "conductivity_over_relaxation_time_1e18_per_ohm_m_s": {"300 K": [0.044, 0.44, 4.2, 33], "600 K": [0.045, 0.4, 3.9, 32], "900 K": [0.26, 0.46, 3.7, 31]}, "conductivity_over_relaxation_time_by_axis_1e18_per_ohm_m_s": {"a": {"300 K": [0.054, 0.54, 5.1, 42], "600 K": [0.055, 0.5, 4.8, 41], "900 K": [0.32, 0.57, 4.6, 39]}, "c": {"300 K": [0.025, 0.24, 2.2, 15], "600 K": [0.024, 0.21, 2.0, 15], "900 K": [0.15, 0.24, 1.9, 14]}}, "undoped_seebeck_coefficient_microvolt_per_K": {"300 K": null, "600 K": -71, "900 K": -100}, "undoped_seebeck_coefficient_with_scattering_by_density_of_states_microvolt_per_K": {"300 K": null, "600 K": null, "900 K": -125}, "undoped_seebeck_coefficient_by_axis_microvolt_per_K": {"a": {"300 K": null, "600 K": -94, "900 K": -117}, "c": {"300 K": null, "600 K": 22, "900 K": -26}}, "undoped_conductivity_over_relaxation_time_1e18_per_ohm_m_s": {"300 K": 2.1e-05, "600 K": 0.018, "900 K": 0.25}, "undoped_conductivity_over_relaxation_time_by_axis_1e18_per_ohm_m_s": {"a": {"300 K": 2.5e-05, "600 K": 0.021, "900 K": 0.3}, "c": {"300 K": 1.3e-05, "600 K": 0.011, "900 K": 0.14}}, "undoped_carriers_of_each_sign_per_cm3": {"300 K": 220000000000000.0, "600 K": 2.4e+17, "900 K": 4.2e+18}, "fermi_level_above_the_conduction_band_bottom_eV": {"300 K": [-0.08, -0.02, 0.07, 0.3], "600 K": [-0.22, -0.1, 0.03, 0.29], "900 K": [-0.27, -0.2, -0.02, 0.27]}, "conductivity_mass_in_electron_masses": {"300 K": [0.63, 0.64, 0.68, 0.86], "600 K": [0.7, 0.7, 0.72, 0.88], "900 K": [0.75, 0.76, 0.77, 0.91]}, "seebeck_mass_in_electron_masses": {"300 K": [0.98, 0.99, 1.0, 1.2], "600 K": [1.0, 1.1, 1.1, 1.2], "900 K": [1.1, 1.1, 1.1, 1.2]}, "highest_power_factor_over_relaxation_time_1e10_W_per_m_K2_s": {"300 K": 6.6, "600 K": 18, "900 K": 33}, "doping_at_that_power_factor_per_cm3": {"300 K": 1e+20, "600 K": 3e+20, "900 K": 5e+20}, "seebeck_coefficient_at_that_power_factor_microvolt_per_K": {"300 K": -128, "600 K": -131, "900 K": -137}, "gap_of_these_bands_eV": 0.58}, "ground_state": {"method": "r²SCAN", "program": "dft", "energy_above_hull_meV_per_atom": 0, "magnetic_order": "none"}, "notes_on_the_results": {"notes": ["The bands are r²SCAN's, corrected by a fit to HSE06's own levels at 35 k-points. Near the edges the fit misses a point that is left out of it by about 8 meV, on average.", "The bands have a gap of 0.58 eV, against a gap of 0.36 eV in r²SCAN with spin–orbit coupling. HSE06 was made self-consistent on a thin k-mesh, which can widen a narrow gap by about 0.05 eV.", "Within 0.3 eV of their bottom, the conduction bands have minima at a point near k = (0, 0, 0.83) (2 valleys). Here k is in the reciprocal axes of the conventional cell. Valleys with a barrier of under 15 meV between them count as one. Where two bands cross, the interpolation can make the crossing look like a valley.", "The sums count the calculated bands' states within 1.2 eV of the band edges, with BoltzTraP2's limit on the Fermi function's argument (fd._FD_XMAX) set to 60. For the second set, our script finds the mean squared velocity at each energy in bins of 0.005 meV, on up to eight randomly shifted k-meshes.", "BoltzTraP2 interpolated the bands from 134 k-points that symmetry leaves distinct, and misses further points near the edges by about 2 meV. As a check, the sums were repeated with those further points in the interpolation, with other random shifts. That changes the given tables of Seebeck coefficients and conductivities by 9% or less, with a coefficient's size taken as at least 86 μV/K and at most 500. Any that it changes by over 10%, or doesn't give, is null, as is an axis's coefficient wherever its conductivity is. So is any mass or power factor that rests on one, or itself changes by over 10%, or whose best doping isn't settled.", "The undoped crystal's own electrons and holes change the coefficient by 10 μV/K or more up to 10¹⁸ per cm³ at 600 K and up to 10¹⁹ at 900 K, and the second set's often at heavier doping and lower temperature too. Those values hang on the gap, and on giving electrons and holes the same relaxation time."]}, "run_times": {"this_property": ["r²SCAN+SOC single point with band energies, 6 runs (12 atoms, 75 k-points): from 16 s (bands at 5 k-points) to 52 s (bands at 75 k-points) on 16 vCPUs (AMD EPYC), summing to 2.9 min.", "Gaussian-process model of a hybrid's correction to the bands, 3 runs: 2 to 3 s each on 4 vCPUs (AMD EPYC), summing to 8 s.", "HSE06+SOC single point with band energies, 3 runs (12 atoms, 16 k-points, light settings): from 3.1 min (bands at 9 k-points) to 3.4 min (bands at 12 k-points) on 16 vCPUs (AMD EPYC), summing to 9.8 min.", "BoltzTraP2, band interpolation and Boltzmann transport, 2 runs (12 atoms, 26 bands): 53 s (134 irreducible k-points) and 53 s (170 irreducible k-points) on 4 vCPUs (AMD EPYC).", "BoltzTraP2, band interpolation and search for valleys (12 atoms, 26 bands, 134 irreducible k-points): 5 s on 4 vCPUs (AMD EPYC).", "Together these used 3.5 vCPU-hours."]}}